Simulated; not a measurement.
{"formula": "NbSn5", "space_group": "Pmma", "property": "optical response and colour of a metal", "method": {"name": "r²SCAN", "program": "dft", "known_error": "In our tests on 21 metals, its reflectance near 633 nm missed the measured one by 4 percentage points in the median, but by 19 to 28 in copper, TiN and AuAl₂, and in an earlier test by 38 in VN."}, "notes": ["The spectrum is that of independent particles, without local fields or spin–orbit coupling. The free electrons' damping isn't calculated, but taken as 0.1 eV. The transitions between bands are smeared by 0.1 eV, and their lifetimes, which would smooth peaks and dips, are left out.", "A reflectance is a flat surface's at normal incidence, and the colour is that of its mirror reflection in daylight. They and ε are means over polarisations. The film is free-standing and has that mean ε, and the sunlight is AM1.5G. The sphere is far smaller than the wavelength, and a value for a range is a mean over photon energy.", "The lowest plasmon is taken as the first energy at which ε₁ rises through zero with an ε₂ under 2, or under 5 if that zero is sharp. The strongest peak of energy loss can lie far higher. Over 8 eV ε₁ often grazes zero, so the plasmon can be many eV wide, and another zero could have counted. Its energy hasn't been tested against measurement.", "The remaining notes are on the crystal's structure and ground state.", "r²SCAN puts grey tin, the reference for Sn, about 0.1 eV per atom too far below white tin, the metal (against the real difference in Mehl et al., arXiv:2010.07168). So a metal's formation energy can be about 0.1 eV too high for each Sn atom, as our fit to measured intermetallics also finds, with a wide scatter. That changes its energy above the hull only where elemental Sn is a competing phase."], "values": {"unscreened_plasma_energy_of_free_electrons_eV": 3.07, "least_unscreened_plasma_energy_over_polarisations_eV": 2.88, "polarisation_of_plasmon_and_onset": "along b", "lowest_plasmon_eV": 14.78, "interband_onset_eV": null, "reflectance_percent": {"450 nm": 66, "550 nm": 66, "633 nm": 66, "650 nm": 66}, "permittivity_at_633_nm": {"ε1": -2.3, "ε2": 42}, "interband_ε2": {"0.5 eV": 52, "0.75 eV": 41, "1 eV": 46, "1.25 eV": 47, "1.5 eV": 50, "2 eV": 41, "3 eV": 21, "5 eV": 7.9}, "plasmonic_quality_−ε1/ε2_at_633_nm": 0.05, "colour_CIELAB": {"L*": 85, "a*": -1, "b*": 0, "C*": 1}, "sunlight_absorbed_by_an_opaque_piece_percent": 35, "daylight_through_a_10_nm_film_percent": 10, "width_of_hyperbolic_range_eV": 0.0, "absorption_of_a_small_sphere_in_water_um2_per_um3": {"400 to 700 nm": 8.5, "700 to 1350 nm": 2.5}, "mean_interband_ε2_from_800_to_2500_nm": 46}, "structure": {"cell": {"a": 8.746, "b": 3.948, "c": 8.61}, "sites": [["Nb", "2e", 0.25, 0, 0.2028], ["Sn", "2a", 0, 0, 0], ["Sn", "2e", 0.25, 0, 0.5424], ["Sn", "2f", 0.25, 0.5, 0.9397], ["Sn", "4j", 0.0182, 0.5, 0.3163]], "relaxed_in": "r²SCAN", "starting_structure": "a calculated one from the Alexandria database"}, "ground_state": {"method": "r²SCAN", "program": "dft", "energy_above_hull_meV_per_atom": 146, "magnetic_order": "none"}, "notes_on_the_results": {"notes": ["The free electrons' plasma energy is 3.07 eV (3.0 along a, 3.3 along b and 2.9 along c). The plasmon is given for light polarised along b, where the crystal conducts best. That polarisation's ε₁ first rises through zero at 0.54 eV, but with an ε₂ of 38 that is too damped to count as a plasmon. The lowest zero that is sharp, or has little loss, is the plasmon at 14.78 eV.", "Up to 8 eV, the mean ε₂ of the transitions between bands has a local peak of 51 at 1.6 eV. For light polarised along b, the ε₂ of the transitions between bands is already over 1 at 0.3 eV, the lowest energy that is looked at, so no onset is given. A clear window, in which it stays under 1 just above the plasmon, is looked for only where the plasmon lies under 5 eV.", "At 633 nm, by axis, ε is −9.1 + 42i along a, −3.9 + 36i along b and 6.1 + 49i along c. Depending on the polarisation, it reflects 69% along a, 64% along b and 65% along c, a contrast of 4 points by the unrounded values.", "The absorption of a small sphere of it in water has no strong, clear peak between 0.5 and 5 eV, but rises to 50 μm² per μm³ by 5 eV. The sphere's plasmon needs ε₁ near −3.5 and a small ε₂.", "From 1.70 eV to 2.13 eV, ε₁ is negative for one polarisation and positive for another, and that is the widest of several such stretches. But to count as hyperbolic it has to be larger in size than ε₂ in both, and no such range is 0.05 eV wide. Within that stretch it comes nearest at 1.89 eV, where ε is −8.4 + 46i along a, −4.0 + 39i along b and 9.3 + 49i along c.", "The remaining notes are on the crystal's structure and ground state.", "Started from a learned potential's guess instead, DFT relaxes the crystal into another form, with space group Pmma and 24.84 Å³ per atom, which is 11 meV per atom lower, and which the energy above the hull doesn't count."]}, "run_times": {"this_property": ["r²SCAN single point with independent-particle optics (12 atoms, 216 k-points, 108-point k-mesh for the optics, 178 bands, k·p interpolation between the k-points): 2.1 min on 4 vCPUs (Intel Xeon)."]}}